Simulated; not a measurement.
{"formula": "Ag5PdTe6", "space_group": "C2/m", "property": "plasma frequency and Fermi velocity", "method": {"name": "r²SCAN+rVV10", "program": "The DFT code and BoltzTraP2 26.3.1", "known_error": "In our tests on 28 metals, its plasma frequencies missed the measured ones by 13% in the median and were mostly too high, most of all in the magnets Fe and FeSn, at 1.7 and 2.6 times the measured."}, "notes": ["BoltzTraP2 interpolated the bands from 1567 irreducible k-points. The sums over the Fermi surface are at 300 K, without spin–orbit coupling. The plasma frequency is Drude's, unscreened. All electrons are taken to have one mean free path λ, which isn't calculated. Correlations that make electrons heavier are left out."], "structure": {"cell": {"a": 7.054, "b": 12.223, "c": 7.123, "beta": 110.13}, "sites": [["Ag", "2a", 0, 0, 0], ["Ag", "4g", 0, 0.3351, 0], ["Ag", "4h", 0, 0.169, 0.5], ["Pd", "2d", 0, 0.5, 0.5], ["Te", "4i", 0.2584, 0, 0.7222], ["Te", "8j", 0.2318, 0.3414, 0.7486]], "relaxed_in": "r²SCAN+rVV10", "starting_structure": "a calculated one from the Alexandria database"}, "values": {"plasma_frequency_eV": 4.2, "rms_fermi_velocity_1e5_m_per_s": 5.79, "resistivity_times_mean_free_path_1e-16_ohm_m2": 17.4, "lowest_plasma_frequency_eV": 3.32, "highest_plasma_frequency_eV": 4.92, "resistivity_times_mean_free_path_along_best_axis_1e-16_ohm_m2": 13.4, "resistivity_times_mean_free_path_along_worst_axis_1e-16_ohm_m2": 25.2}, "ground_state": {"method": "r²SCAN+rVV10", "program": "dft", "energy_above_hull_meV_per_atom": 50, "magnetic_order": "none"}, "notes_on_the_results": {"notes": ["The plasma frequency is 4.92 eV at 2° from [101], 4.22 along b and 3.32 along [10−1], with a root mean square of 4.20. On their own k-mesh, these sums have 0.48 states per eV and atom at the Fermi level.", "The resistivity times λ is 13.4 × 10⁻¹⁶ Ω m² at 3° from [101], 17.2 along b and 25.2 at 3° from [10−1], with a harmonic mean of 17.4."]}, "run_times": {"this_property": ["r²SCAN+rVV10 single point with band energies, 8 runs (12 atoms, 180 k-points): from 22 s (bands at 88 k-points) to 87 s (bands at 784 k-points) on 16 vCPUs (Intel Xeon), summing to 7.3 min.", "BoltzTraP2, band interpolation and Boltzmann transport, 4 runs (12 atoms): from 4 s (6 bands, 88 irreducible k-points) to 15 s (7 bands, 1,567 irreducible k-points) on 4 vCPUs (AMD EPYC), summing to 31 s.", "Together these used 2.0 vCPU-hours."]}}